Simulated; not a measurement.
{"formula": "RbAcCr2O8", "space_group": "P-3m1", "property": "electric field gradients and quadrupole couplings", "method": {"name": "r²SCAN", "program": "dft", "known_error": "In our tests on 74 crystals, 83 quadrupole couplings of various elements lay typically 10% from the measured ones, and within 25% four times in five, though small ones can be far off."}, "notes": ["The gradients are for atoms at rest. Vzz is the tensor's principal value of largest size. A coupling is the size of eQVzz/h, for the isotope's tabulated quadrupole moment Q (Stone, IAEA, INDC(NDS)-0833, 2021). A site's number counts its element's sites in the structure's order.", "We haven't compared a gradient at Ac with measurement, so the known error doesn't cover it.", "The values leave out spin–orbit coupling.", "The remaining notes are on the crystal's structure and ground state.", "In a chromate or an alkali metal's vanadate, the gap in r²SCAN can be too wide, as four were by 15 to 23% in our tests."], "structure": {"cell": {"a": 5.917, "c": 8.115}, "sites": [["Rb", "1a", 0, 0, 0], ["Cr", "2d", "1/3", "2/3", 0.2297], ["Ac", "1b", 0, 0, 0.5], ["O", "2d", "1/3", "2/3", 0.0334], ["O", "6i", 0.1811, 0.8189, 0.2982]], "relaxed_in": "r²SCAN", "starting_structure": "a calculated one from the Alexandria database"}, "values": {"sites": {"Rb": {"Vzz_1e21_V_per_m2": -2.77, "asymmetry": 0.0, "Vzz_axis": "along c", "isotope": "87Rb", "quadrupole_coupling_size_MHz": 8.93, "highest_NQR_line_MHz": 4.46}, "Cr": {"Vzz_1e21_V_per_m2": -0.92, "asymmetry": 0.0, "isotope": "53Cr", "quadrupole_coupling_size_MHz": 3.35, "highest_NQR_line_MHz": 1.68}, "Ac": {"Vzz_1e21_V_per_m2": -35.1, "asymmetry": 0.0}, "O1": {"Vzz_1e21_V_per_m2": 1.98, "asymmetry": 0.0, "isotope": "17O", "quadrupole_coupling_size_MHz": 1.23, "highest_NQR_line_MHz": 0.368}, "O2": {"Vzz_1e21_V_per_m2": 3.89, "asymmetry": 0.51, "isotope": "17O", "quadrupole_coupling_size_MHz": 2.41, "highest_NQR_line_MHz": 0.69}}}, "ground_state": {"method": "r²SCAN", "program": "dft", "energy_above_hull_meV_per_atom": 20, "magnetic_order": "none"}, "run_times": {"this_property": ["r²SCAN single point with electric field gradients (12 atoms, 240 k-points): 28 s on 4 vCPUs (Intel Xeon)."]}}